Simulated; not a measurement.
{"formula": "C10H14B2CdCl4N2O4", "space_group": "P-1", "property": "orbital make-up of the electronic states", "method": {"name": "r²SCAN+rVV10, with Löwdin's projections of the states", "program": "our DFT code", "known_error": "In our tests on 61 crystals, our DFT code and VASP agreed within 0.05 eV on a centre and 1 point on a share nine times in ten, but another choice of orbitals often changes a share by 10 to 60% of itself, and typically moves a centre by 0.1 eV, or by 0.3 for an early metal's d and 0.7 for a metal's p."}, "notes": ["Our DFT code projects the states on free atoms' orbitals, made orthogonal by Löwdin's method, and our own script averages over energy, so counts and shares are approximate.", "A shell's centre is the mean energy of the middle 80% of its filled states, over all its element's atoms, and its marks are the means around their 10% and 90% points. Its count includes its share of the bonds, so a formally empty shell has one too.", "In our tests against measurement (in arXiv:1505.05245 and arXiv:2007.11150), r²SCAN put the d states of Zn and Cd 1.6 to 3.2 eV too high.", "Energies are from the valence-band top, and states are counted down to −12 eV, or −17 for Cd 4d. A shell may have gaps between its marks, so its centre is a mean and needn't be a level. Weight in a distant band can pull a mark far out, and the centre too.", "The shares of the highest filled and the lowest empty state are means over any states that are degenerate with them. Those within 0.3 eV can differ, since a flatter band nearby can outweigh that state.", "The rest of the states lies in shells that aren't named, such as most elements' outer s, or in no orbital, as between the atoms. Most metals' empty p shells aren't projected on, so their neighbours' counts and shares take in part of that weight.", "The remaining notes are on the crystal's structure and ground state.", "The gap in r²SCAN+rVV10 is typically 20 to 30% too narrow, by our tests."], "caution": "Some of these results are doubtful; see the notes after them.", "values": {"filled_shells": {"N 2p": {"electrons_per_atom": 3.5, "centre_eV": -7.18, "lower_mark_eV": -11.5, "upper_mark_eV": -2.9}, "H 1s": {"electrons_per_atom": 0.6, "centre_eV": -6.65, "lower_mark_eV": -10.3, "upper_mark_eV": -3.5}, "Cd 4d": {"electrons_per_atom": 10.0, "centre_eV": -6.3, "lower_mark_eV": -6.5, "upper_mark_eV": -5.8}, "B 2p": {"electrons_per_atom": 1.3, "centre_eV": -5.41, "lower_mark_eV": -9.2, "upper_mark_eV": -2.9}, "C 2p": {"electrons_per_atom": 2.8, "centre_eV": -5.19, "lower_mark_eV": -10.3, "upper_mark_eV": -1.8}, "O 2p": {"electrons_per_atom": 4.9, "centre_eV": -4.54, "lower_mark_eV": -8.6, "upper_mark_eV": -2.2}, "Cl 3p": {"electrons_per_atom": 5.7, "centre_eV": -1.01, "lower_mark_eV": -2.6, "upper_mark_eV": -0.3}}, "shares_within_0.3_eV_of_the_valence_band_top_percent": {"Cl 3p": 94, "Cd 4d": 3, "C 2p": 1, "the rest": 1}, "shares_within_0.3_eV_of_the_conduction_band_bottom_percent": {"C 2p": 64, "N 2p": 20, "B 2p": 7, "O 2p": 5, "the rest": 3}, "shares_of_the_highest_filled_state_percent": {"Cl 3p": 97, "C 2p": 1}, "shares_of_the_lowest_empty_state_percent": {"C 2p": 62, "N 2p": 21, "B 2p": 7, "O 2p": 5, "the rest": 4}}, "structure": {"cell": {"a": 3.756, "b": 7.839, "c": 14.106, "alpha": 84.73, "beta": 81.66, "gamma": 79.11}, "sites": [["N", "2i", 0.4742, 0.3855, 0.7794], ["H", "2i", 0.0525, 0.0433, 0.3113], ["H", "2i", 0.1099, 0.1098, 0.5451], ["H", "2i", 0.3062, 0.5107, 0.4519], ["H", "2i", 0.3257, 0.2248, 0.2034], ["H", "2i", 0.399, 0.2821, 0.8232], ["H", "2i", 0.4707, 0.5243, 0.897], ["H", "2i", 0.5124, 0.7512, 0.3394], ["Cd", "1a", 0, 0, 0], ["B", "2i", 0.1851, 0.1916, 0.409], ["C", "2i", 0.3037, 0.345, 0.3378], ["C", "2i", 0.3574, 0.4962, 0.3755], ["C", "2i", 0.3621, 0.3369, 0.2381], ["C", "2i", 0.4678, 0.6306, 0.3156], ["C", "2i", 0.4767, 0.4737, 0.1805], ["O", "2i", 0.0696, 0.0523, 0.3799], ["O", "2i", 0.198, 0.2047, 0.5034], ["Cl", "2i", 0.0953, 0.0449, 0.8088], ["Cl", "2i", 0.3858, 0.2373, 0.0027]], "relaxed_in": "r²SCAN+rVV10", "starting_structure": "a measured one from the Crystallography Open Database"}, "ground_state": {"method": "r²SCAN+rVV10", "program": "our DFT code", "energy_above_hull_meV_per_atom": 184, "magnetic_order": "none"}, "notes_on_the_results": {"notes": ["What a shell has below the lowest energy that is counted, as in the 2s bands of N, O and F, is left out, so its count can be short. That limit may run through a band here, so the marks and centres of N 2p, H 1s and C 2p may depend on it."]}, "run_times": {"this_property": ["Our DFT code, r²SCAN+rVV10 single point with density of states (37 atoms, 84 k-points, 480-point k-mesh for the density of states): 63 s on 16 vCPUs (AMD EPYC)."]}}